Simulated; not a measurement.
{"material": "amorphous Mg₀.₇Si₀.₃O₀.₉₅N₀.₂₄ on GaN", "family": "amorphous insulators on GaN and silicon carbide", "design": {"channel": "GaN", "host": "Mg", "guest": "Si", "share": 0.3, "nitrogen": 0.2}, "what": "one periodic stack of amorphous Mg₀.₇Si₀.₃O₀.₉₅N₀.₂₄ and GaN(0001), with two interfaces", "formula": "Ga120Mg44H18N136O67Si19", "method": "Quenched from the melt with the learned potential PET-MAD, and partly relaxed in r²SCAN with the channel's inner planes held. The barriers use this stack's line-up, HSE06 edges for the channel, and dielectric-dependent PBE0 edges for the vibrating glass. The channel is two mirrored halves, whose backs are capped with hydrogen and face each other across a gap.", "check_against_measurements": {"summary": "Barriers for holes were compared with 18 photoemission values from three groups, mostly of simple oxides on GaN. A change of insulator within one group's values was 0.63 eV off, against 1.03 eV for predicting no change, but among the metal oxides alone it was hardly better than predicting no change. Barriers for electrons failed the same check (1.6 eV off, no better than no change), and oxynitrides, the interface's own dipole and the other properties are unchecked.", "properties": {"barrier for holes": {"bar": "missed, with an error in a change of 0.63 eV, where 0.5 was allowed and predicting no change gives 1.03", "least_change_taken_as_resolved": "0.65 eV"}}, "failed": {"barrier for electrons": "an error in a change of 1.63 eV, against a bar of 0.50 and 1.60 for predicting no change"}}, "known_limit": "Against 12 measured cases on GaN and SiC, ten of this method's conduction edges were within about 0.8 eV, as often high as low. MgO's was about 3 eV too low, and that of an oxide of Al and Ti 1.5 eV too high. So a change in the barrier for electrons between insulators was no better than predicting none.", "caveats": ["By our own rule, a cell is partly crystallised if its cations' strongest Bragg peak is over half a perfect crystal's. Glassy ones have 0.15 to 0.4 of it, and some lie between.", "The hybrid's gaps of these glasses can miss those of real films by about 2 eV either way. Silica's is 9.9 eV against a measured 8.9 (Afanas'ev and Stesmans, 2000), and MgO's barriers on GaN are 2.3 eV for holes and 0.1 for electrons, against a measured 1.2 and 2.8 (Supardan and colleagues, 2019)."], "why_null": "On GaN, this method put the conduction edge about 3 eV too low for MgO, and 1.5 eV too high for an oxide of Al and Ti, so it gives no barrier for electrons for insulators like those.", "against_photoemission": "This very pair wasn't compared. In the check's MgO on GaN, the insulator's conduction edge over the channel's valence edge is 2.91 eV below one group's measured value, and the barrier for holes is 1.12 eV above one group's measured value. Nitrogen moves the valence edge, and this design may miss by another amount.", "quench_ps": 13.8, "partly_crystallised": false, "strongest_bragg_peak_of_the_cations": 0.242, "barriers_ev": {"electrons": null, "holes": 0.996}, "r2scan_gap_at_one_k_point_ev": 1.977, "largest_force_left_ev_angstrom": 0.046, "structure_from_learned_potential": {"lattice_angstrom": [[9.567, 5.524, 0.0], [-9.567, 5.524, 0.0], [0.0, 0.0, 48.361]], "sites_fractional": [["Ga", 0.9963, 0.4978, 0.5804], ["Ga", 0.1647, 0.8347, 0.5761], ["Ga", 0.9995, 0.0013, 0.5806], ["Ga", 0.1613, 0.3313, 0.5824], ["Ga", 0.3286, 0.6622, 0.5791], ["Ga", 0.3315, 0.169, 0.5764], ["Ga", 0.4912, 0.4997, 0.5826], ["Ga", 0.6604, 0.8357, 0.5784], ["Ga", 0.4953, 0.0007, 0.5811], ["Ga", 0.661, 0.3315, 0.5815], ["Ga", 0.8284, 0.665, 0.5804], ["Ga", 0.83, 0.1693, 0.5842], ["N", 0.163, 0.6646, 0.5668], ["N", 0.3319, 0.0015, 0.565], ["N", 0.1623, 0.1669, 0.5666], ["N", 0.3279, 0.4973, 0.5666], ["N", 0.4917, 0.8326, 0.5666], ["N", 0.4993, 0.3385, 0.5672], ["N", 0.6612, 0.6653, 0.5678], ["N", 0.8322, 0.0022, 0.5677], ["N", 0.6629, 0.1663, 0.5678], ["N", 0.8291, 0.4985, 0.5677], ["N", 0.9944, 0.8321, 0.5669], ["N", 0.996, 0.3321, 0.5676], ["Ga", 0.1661, 0.6653, 0.5261], ["Ga", 0.3345, 0.0005, 0.5254], ["Ga", 0.1654, 0.1671, 0.5263], ["Ga", 0.3327, 0.4988, 0.5267], ["Ga", 0.4986, 0.8336, 0.5263], ["Ga", 0.5013, 0.3353, 0.5266], ["Ga", 0.6654, 0.6658, 0.527], ["Ga", 0.8337, 0.0015, 0.5272], ["Ga", 0.667, 0.1667, 0.5274], ["Ga", 0.8327, 0.4994, 0.5269], ["Ga", 0.9983, 0.8334, 0.5262], ["Ga", 0.9993, 0.3323, 0.5273], ["N", 0.0, 0.5, 0.5132], ["N", 0.1667, 0.8333, 0.5132], ["N", 0.0, 0.0, 0.5132], ["N", 0.1667, 0.3333, 0.5132], ["N", 0.3333, 0.6667, 0.5132], ["N", 0.3333, 0.1667, 0.5132], ["N", 0.5, 0.5, 0.5132], ["N", 0.6667, 0.8333, 0.5132], ["N", 0.5, 0.0, 0.5132], ["N", 0.6667, 0.3333, 0.5132], ["N", 0.8333, 0.6667, 0.5132], ["N", 0.8333, 0.1667, 0.5132], ["Ga", 0.0, 0.5, 0.4728], ["Ga", 0.1667, 0.8333, 0.4728], ["Ga", 0.0, 0.0, 0.4728], ["Ga", 0.1667, 0.3333, 0.4728], ["Ga", 0.3333, 0.6667, 0.4728], ["Ga", 0.3333, 0.1667, 0.4728], ["Ga", 0.5, 0.5, 0.4728], ["Ga", 0.6667, 0.8333, 0.4728], ["Ga", 0.5, 0.0, 0.4728], ["Ga", 0.6667, 0.3333, 0.4728], ["Ga", 0.8333, 0.6667, 0.4728], ["Ga", 0.8333, 0.1667, 0.4728], ["N", 0.1667, 0.6667, 0.4595], ["N", 0.3333, 1.0, 0.4595], ["N", 0.1667, 0.1667, 0.4595], ["N", 0.3333, 0.5, 0.4595], ["N", 0.5, 0.8333, 0.4595], ["N", 0.5, 0.3333, 0.4595], ["N", 0.6667, 0.6667, 0.4595], ["N", 0.8333, 1.0, 0.4595], ["N", 0.6667, 0.1667, 0.4595], ["N", 0.8333, 0.5, 0.4595], ["N", 0.0, 0.8333, 0.4595], ["N", 1.0, 0.3333, 0.4595], ["Ga", 0.1667, 0.6667, 0.4191], ["Ga", 0.3333, 1.0, 0.4191], ["Ga", 0.1667, 0.1667, 0.4191], ["Ga", 0.3333, 0.5, 0.4191], ["Ga", 0.5, 0.8333, 0.4191], ["Ga", 0.5, 0.3333, 0.4191], ["Ga", 0.6667, 0.6667, 0.4191], ["Ga", 0.8333, 1.0, 0.4191], ["Ga", 0.6667, 0.1667, 0.4191], ["Ga", 0.8333, 0.5, 0.4191], ["Ga", 0.0, 0.8333, 0.4191], ["Ga", 1.0, 0.3333, 0.4191], ["N", 0.0, 0.5, 0.4058], ["N", 0.1667, 0.8333, 0.4058], ["N", 0.0, 0.0, 0.4058], ["N", 0.1667, 0.3333, 0.4058], ["N", 0.3333, 0.6667, 0.4058], ["N", 0.3333, 0.1667, 0.4058], ["N", 0.5, 0.5, 0.4058], ["N", 0.6667, 0.8333, 0.4058], ["N", 0.5, 0.0, 0.4058], ["N", 0.6667, 0.3333, 0.4058], ["N", 0.8333, 0.6667, 0.4058], ["N", 0.8333, 0.1667, 0.4058], ["Ga", 0.0, 0.5, 0.3654], ["Ga", 0.1667, 0.8333, 0.3654], ["Ga", 0.0, 0.0, 0.3654], ["Ga", 0.1667, 0.3333, 0.3654], ["Ga", 0.3333, 0.6667, 0.3654], ["Ga", 0.3333, 0.1667, 0.3654], ["Ga", 0.5, 0.5, 0.3654], ["Ga", 0.6667, 0.8333, 0.3654], ["Ga", 0.5, 0.0, 0.3654], ["Ga", 0.6667, 0.3333, 0.3654], ["Ga", 0.8333, 0.6667, 0.3654], ["Ga", 0.8333, 0.1667, 0.3654], ["N", 0.1667, 0.6667, 0.3521], ["N", 0.3333, 1.0, 0.3521], ["N", 0.1667, 0.1667, 0.3521], ["N", 0.3333, 0.5, 0.3521], ["N", 0.5, 0.8333, 0.3521], ["N", 0.5, 0.3333, 0.3521], ["N", 0.6667, 0.6667, 0.3521], ["N", 0.8333, 1.0, 0.3521], ["N", 0.6667, 0.1667, 0.3521], ["N", 0.8333, 0.5, 0.3521], ["N", 0.0, 0.8333, 0.3521], ["N", 1.0, 0.3333, 0.3521], ["H", 0.3333, 1.0, 0.331], ["H", 0.1667, 0.1667, 0.331], ["H", 0.3333, 0.5, 0.331], ["H", 0.5, 0.8333, 0.331], ["H", 0.6667, 0.6667, 0.331], ["H", 0.6667, 0.1667, 0.331], ["H", 0.8333, 0.5, 0.331], ["H", 0.0, 0.8333, 0.331], ["H", 1.0, 0.3333, 0.331], ["Ga", 0.9984, 0.4934, 0.0], ["Ga", 0.1676, 0.8318, 0.9986], ["Ga", 0.0, 0.0033, 0.0002], ["Ga", 0.1655, 0.3281, 0.9997], ["Ga", 0.3331, 0.6653, 0.0007], ["Ga", 0.3343, 0.1631, 0.999], ["Ga", 0.5028, 0.4962, 0.0011], ["Ga", 0.6665, 0.8323, 1.0], ["Ga", 0.4992, 0.9978, 1.0], ["Ga", 0.6679, 0.3295, 0.996], ["Ga", 0.8367, 0.6659, 0.007], ["Ga", 0.8324, 0.1674, 0.9986], ["N", 0.1642, 0.663, 0.0126], ["N", 0.3314, 0.9952, 0.0136], ["N", 0.1691, 0.1649, 0.0136], ["N", 0.3365, 0.4984, 0.0136], ["N", 0.4996, 0.8304, 0.0137], ["N", 0.504, 0.3312, 0.0121], ["N", 0.6678, 0.6649, 0.0131], ["N", 0.8318, 0.9995, 0.0132], ["N", 0.6656, 0.1664, 0.013], ["N", 0.8321, 0.4961, 0.013], ["N", 0.0015, 0.8352, 0.0133], ["N", 0.0017, 0.3315, 0.0139], ["Ga", 0.1663, 0.6664, 0.0533], ["Ga", 0.3335, 0.9996, 0.0534], ["Ga", 0.1677, 0.167, 0.0536], ["Ga", 0.333, 0.4994, 0.0539], ["Ga", 0.4998, 0.8336, 0.0537], ["Ga", 0.5009, 0.332, 0.053], ["Ga", 0.6653, 0.6668, 0.0545], ["Ga", 0.8334, 0.0009, 0.0534], ["Ga", 0.6667, 0.1667, 0.053], ["Ga", 0.8326, 0.4967, 0.0541], ["Ga", 0.0026, 0.8359, 0.0543], ["Ga", 0.0002, 0.3325, 0.0537], ["N", 0.0, 0.5, 0.0669], ["N", 0.1667, 0.8333, 0.0669], ["N", 0.0, 0.0, 0.0669], ["N", 0.1667, 0.3333, 0.0669], ["N", 0.3333, 0.6667, 0.0669], ["N", 0.3333, 0.1667, 0.0669], ["N", 0.5, 0.5, 0.0669], ["N", 0.6667, 0.8333, 0.0669], ["N", 0.5, 0.0, 0.0669], ["N", 0.6667, 0.3333, 0.0669], ["N", 0.8333, 0.6667, 0.0669], ["N", 0.8333, 0.1667, 0.0669], ["Ga", 0.0, 0.5, 0.1074], ["Ga", 0.1667, 0.8333, 0.1074], ["Ga", 0.0, 0.0, 0.1074], ["Ga", 0.1667, 0.3333, 0.1074], ["Ga", 0.3333, 0.6667, 0.1074], ["Ga", 0.3333, 0.1667, 0.1074], ["Ga", 0.5, 0.5, 0.1074], ["Ga", 0.6667, 0.8333, 0.1074], ["Ga", 0.5, 0.0, 0.1074], ["Ga", 0.6667, 0.3333, 0.1074], ["Ga", 0.8333, 0.6667, 0.1074], ["Ga", 0.8333, 0.1667, 0.1074], ["N", 0.1667, 0.6667, 0.1206], ["N", 0.3333, 1.0, 0.1206], ["N", 0.1667, 0.1667, 0.1206], ["N", 0.3333, 0.5, 0.1206], ["N", 0.5, 0.8333, 0.1206], ["N", 0.5, 0.3333, 0.1206], ["N", 0.6667, 0.6667, 0.1206], ["N", 0.8333, 1.0, 0.1206], ["N", 0.6667, 0.1667, 0.1206], ["N", 0.8333, 0.5, 0.1206], ["N", 0.0, 0.8333, 0.1206], ["N", 1.0, 0.3333, 0.1206], ["Ga", 0.1667, 0.6667, 0.1611], ["Ga", 0.3333, 1.0, 0.1611], ["Ga", 0.1667, 0.1667, 0.1611], ["Ga", 0.3333, 0.5, 0.1611], ["Ga", 0.5, 0.8333, 0.1611], ["Ga", 0.5, 0.3333, 0.1611], ["Ga", 0.6667, 0.6667, 0.1611], ["Ga", 0.8333, 1.0, 0.1611], ["Ga", 0.6667, 0.1667, 0.1611], ["Ga", 0.8333, 0.5, 0.1611], ["Ga", 0.0, 0.8333, 0.1611], ["Ga", 1.0, 0.3333, 0.1611], ["N", 0.0, 0.5, 0.1743], ["N", 0.1667, 0.8333, 0.1743], ["N", 0.0, 0.0, 0.1743], ["N", 0.1667, 0.3333, 0.1743], ["N", 0.3333, 0.6667, 0.1743], ["N", 0.3333, 0.1667, 0.1743], ["N", 0.5, 0.5, 0.1743], ["N", 0.6667, 0.8333, 0.1743], ["N", 0.5, 0.0, 0.1743], ["N", 0.6667, 0.3333, 0.1743], ["N", 0.8333, 0.6667, 0.1743], ["N", 0.8333, 0.1667, 0.1743], ["Ga", 0.0, 0.5, 0.2148], ["Ga", 0.1667, 0.8333, 0.2148], ["Ga", 0.0, 0.0, 0.2148], ["Ga", 0.1667, 0.3333, 0.2148], ["Ga", 0.3333, 0.6667, 0.2148], ["Ga", 0.3333, 0.1667, 0.2148], ["Ga", 0.5, 0.5, 0.2148], ["Ga", 0.6667, 0.8333, 0.2148], ["Ga", 0.5, 0.0, 0.2148], ["Ga", 0.6667, 0.3333, 0.2148], ["Ga", 0.8333, 0.6667, 0.2148], ["Ga", 0.8333, 0.1667, 0.2148], ["N", 0.1667, 0.6667, 0.2281], ["N", 0.3333, 1.0, 0.2281], ["N", 0.1667, 0.1667, 0.2281], ["N", 0.3333, 0.5, 0.2281], ["N", 0.5, 0.8333, 0.2281], ["N", 0.5, 0.3333, 0.2281], ["N", 0.6667, 0.6667, 0.2281], ["N", 0.8333, 1.0, 0.2281], ["N", 0.6667, 0.1667, 0.2281], ["N", 0.8333, 0.5, 0.2281], ["N", 0.0, 0.8333, 0.2281], ["N", 1.0, 0.3333, 0.2281], ["H", 0.3333, 1.0, 0.2491], ["H", 0.1667, 0.1667, 0.2491], ["H", 0.3333, 0.5, 0.2491], ["H", 0.5, 0.8333, 0.2491], ["H", 0.6667, 0.6667, 0.2491], ["H", 0.6667, 0.1667, 0.2491], ["H", 0.8333, 0.5, 0.2491], ["H", 0.0, 0.8333, 0.2491], ["H", 1.0, 0.3333, 0.2491], ["O", 0.4764, 0.1974, 0.7287], ["O", 0.3216, 0.3732, 0.7158], ["O", 0.6791, 0.7163, 0.7046], ["O", 0.1448, 0.8163, 0.9611], ["Si", 0.6697, 0.0731, 0.707], ["O", 0.7757, 0.4413, 0.872], ["O", 0.3315, 0.1509, 0.615], ["N", 0.6835, 0.3297, 0.9561], ["N", 0.9694, 0.1804, 0.8595], ["O", 0.0906, 0.2104, 0.6844], ["O", 0.0375, 0.7402, 0.6652], ["Mg", 0.1788, 0.1588, 0.6397], ["Mg", 0.1571, 0.8303, 0.7416], ["O", 0.5099, 0.736, 0.7675], ["Si", 0.6914, 0.8315, 0.6826], ["Mg", 0.3244, 0.6637, 0.691], ["O", 0.7552, 0.7794, 0.7833], ["Mg", 0.9863, 0.5072, 0.7231], ["O", 0.0683, 0.7002, 0.8684], ["Si", 0.2527, 0.3392, 0.684], ["N", 0.849, 0.1882, 0.9603], ["O", 0.5269, 0.5363, 0.8019], ["O", 0.1769, 0.0687, 0.9097], ["Mg", 0.681, 0.2812, 0.7448], ["Si", 0.1897, 0.0406, 0.8383], ["Mg", 0.8395, 0.4143, 0.8358], ["Si", 0.3348, 0.4972, 0.958], ["Mg", 0.6156, 0.408, 0.8084], ["Mg", 0.9686, 0.83, 0.6401], ["Si", 0.6805, 0.5198, 0.8708], ["O", 0.5367, 0.7824, 0.6711], ["N", 0.5479, 0.2259, 0.7806], ["Mg", 0.0308, 0.2053, 0.9422], ["Mg", 0.0302, 0.0721, 0.8862], ["O", 0.4953, 0.9821, 0.9622], ["O", 0.1812, 0.8523, 0.6146], ["Si", 0.6052, 0.1387, 0.802], ["Si", 0.1937, 0.8565, 0.6764], ["N", 0.3252, 0.1242, 0.861], ["O", 0.5399, 0.9431, 0.722], ["Mg", 0.9918, 0.3394, 0.639], ["Mg", 0.4739, 0.8264, 0.6366], ["O", 0.3164, 0.6409, 0.6198], ["O", 0.4948, 0.9729, 0.8113], ["O", 0.7628, 0.9975, 0.6943], ["O", 0.662, 0.2456, 0.8282], ["O", 0.4656, 0.1858, 0.9077], ["Si", 0.7309, 0.3505, 0.6855], ["O", 0.0287, 0.2932, 0.8065], ["Si", 0.9172, 0.8802, 0.7726], ["O", 0.2336, 0.4236, 0.8431], ["Mg", 0.6822, 0.6976, 0.8219], ["O", 0.8219, 0.6628, 0.6196], ["Mg", 0.5003, 0.3514, 0.6406], ["Mg", 0.6581, 0.6824, 0.6319], ["Si", 0.3199, 0.002, 0.6272], ["N", 0.4743, 0.5064, 0.6226], ["O", 0.9758, 0.4816, 0.9612], ["Mg", 0.8899, 0.0131, 0.8336], ["O", 0.2954, 0.2129, 0.7611], ["O", 0.2822, 0.7772, 0.6667], ["Mg", 0.5012, 0.1384, 0.9449], ["O", 0.9998, 0.511, 0.6191], ["Mg", 0.9735, 0.5035, 0.888], ["Mg", 0.2122, 0.5987, 0.836], ["Mg", 0.5415, 0.9176, 0.8518], ["O", 0.0187, 0.446, 0.8486], ["O", 0.7696, 0.4306, 0.7165], ["Si", 0.8403, 0.3297, 0.9474], ["Mg", 0.8271, 0.9947, 0.6312], ["Mg", 0.9724, 0.7641, 0.8456], ["N", 0.2618, 0.0093, 0.6587], ["Si", 0.2201, 0.7601, 0.8834], ["O", 0.3331, 0.7638, 0.8602], ["O", 0.6619, 0.828, 0.9621], ["O", 0.7981, 0.8398, 0.6583], ["Mg", 0.5776, 0.4169, 0.9341], ["Mg", 0.2906, 0.8716, 0.8018], ["Mg", 0.165, 0.5285, 0.7668], ["Mg", 0.977, 0.6131, 0.7858], ["O", 0.6202, 0.5183, 0.9007], ["O", 0.6328, 0.076, 0.8761], ["Mg", 0.9126, 0.253, 0.7702], ["Si", 0.247, 0.32, 0.7457], ["O", 0.5542, 0.4157, 0.8487], ["Mg", 0.1511, 0.6521, 0.9464], ["Mg", 0.6517, 0.161, 0.6373], ["Si", 0.3118, 0.0754, 0.8943], ["Mg", 0.4979, 0.8244, 0.9495], ["N", 0.8259, 0.1687, 0.623], ["O", 0.1696, 0.6375, 0.9069], ["O", 0.7258, 0.1147, 0.787], ["N", 0.2835, 0.491, 0.6685], ["Mg", 0.3988, 0.8098, 0.7448], ["Si", 0.3147, 0.49, 0.6332], ["Mg", 0.1182, 0.1888, 0.7899], ["Mg", 0.8243, 0.1615, 0.8899], ["O", 0.3214, 0.9734, 0.7641], ["Mg", 0.5755, 0.2162, 0.8688], ["O", 0.0021, 0.0179, 0.9622], ["Si", 0.0602, 0.3221, 0.8403], ["O", 0.9737, 0.9991, 0.7963], ["O", 0.878, 0.4066, 0.6689], ["Mg", 0.8175, 0.985, 0.9474], ["N", 0.2042, 0.658, 0.731], ["O", 0.769, 0.6738, 0.8556], ["N", 0.1947, 0.3466, 0.9608], ["O", 0.1635, 0.8988, 0.823], ["O", 0.1855, 0.662, 0.798], ["N", 0.3314, 0.6462, 0.9603], ["O", 0.8255, 0.5457, 0.8114], ["O", 0.4846, 0.4998, 0.9605], ["N", 0.6293, 0.1694, 0.6835], ["Mg", 0.9593, 0.113, 0.7183], ["Mg", 0.6229, 0.5139, 0.7099], ["Mg", 0.6923, 0.7669, 0.7429], ["O", 0.2181, 0.9208, 0.7073], ["O", 0.6801, 0.874, 0.831], ["O", 0.8796, 0.3409, 0.9142], ["Si", 0.4882, 0.5722, 0.7719], ["N", 0.172, 0.3396, 0.6214], ["O", 0.6551, 0.3347, 0.6206], ["O", 0.9996, 0.7909, 0.7672], ["O", 0.0051, 0.0017, 0.6199], ["O", 0.7842, 0.1837, 0.7296], ["Mg", 0.8305, 0.5002, 0.6368], ["O", 0.0287, 0.9652, 0.8532], ["Mg", 0.1593, 0.9947, 0.9475], ["O", 0.9055, 0.0725, 0.9134], ["O", 0.3183, 0.4658, 0.7661], ["Mg", 0.3884, 0.1212, 0.6922], ["O", 0.6465, 0.4286, 0.6727], ["O", 0.2275, 0.1772, 0.8192], ["Mg", 0.6401, 0.9052, 0.7934], ["O", 0.6448, 0.8391, 0.6164], ["O", 0.3416, 0.1436, 0.962], ["O", 0.2876, 0.9139, 0.8982], ["Si", 0.4042, 0.147, 0.7591], ["Mg", 0.3496, 0.3299, 0.845], ["O", 0.95, 0.4486, 0.7625], ["N", 0.0771, 0.2501, 0.7499], ["O", 0.5773, 0.5532, 0.7475], ["N", 0.4682, 0.9963, 0.6206], ["O", 0.8895, 0.9335, 0.7426], ["Mg", 0.1545, 0.677, 0.6352], ["O", 0.3445, 0.2773, 0.6687]]}, "structure_after_r2scan": {"lattice_angstrom": [[9.567, 5.524, 0.0], [-9.567, 5.524, 0.0], [0.0, 0.0, 48.361]], "sites_fractional": [["Ga", 0.9988, 0.499, 0.5803], ["Ga", 0.1672, 0.8356, 0.5761], ["Ga", 0.0025, 0.0023, 0.5805], ["Ga", 0.1641, 0.3324, 0.5824], ["Ga", 0.331, 0.6629, 0.5792], ["Ga", 0.334, 0.1699, 0.5765], ["Ga", 0.494, 0.5009, 0.5825], ["Ga", 0.6628, 0.8368, 0.5785], ["Ga", 0.4977, 0.0015, 0.5811], ["Ga", 0.6639, 0.3324, 0.5813], ["Ga", 0.831, 0.6658, 0.5802], ["Ga", 0.8327, 0.1703, 0.584], ["N", 0.1658, 0.6658, 0.5668], ["N", 0.3342, 0.0025, 0.565], ["N", 0.1651, 0.1679, 0.5666], ["N", 0.3305, 0.4984, 0.5666], ["N", 0.4939, 0.8332, 0.5667], ["N", 0.5017, 0.3392, 0.5672], ["N", 0.6639, 0.6666, 0.5677], ["N", 0.8348, 0.0028, 0.5677], ["N", 0.6651, 0.1672, 0.5677], ["N", 0.8316, 0.4995, 0.5676], ["N", 0.997, 0.8329, 0.5668], ["N", 0.999, 0.3336, 0.5675], ["Ga", 0.1665, 0.6654, 0.5262], ["Ga", 0.3348, 0.0007, 0.5254], ["Ga", 0.1657, 0.1673, 0.5264], ["Ga", 0.3329, 0.499, 0.5267], ["Ga", 0.4988, 0.8336, 0.5264], ["Ga", 0.5016, 0.3355, 0.5267], ["Ga", 0.6657, 0.666, 0.527], ["Ga", 0.8341, 0.0017, 0.5272], ["Ga", 0.6672, 0.1669, 0.5274], ["Ga", 0.833, 0.4995, 0.5269], ["Ga", 0.9985, 0.8335, 0.5263], ["Ga", 0.9997, 0.3326, 0.5274], ["N", 0.0, 0.5, 0.5132], ["N", 0.1667, 0.8333, 0.5132], ["N", 0.0, 0.0, 0.5132], ["N", 0.1667, 0.3333, 0.5132], ["N", 0.3333, 0.6667, 0.5132], ["N", 0.3333, 0.1667, 0.5132], ["N", 0.5, 0.5, 0.5132], ["N", 0.6667, 0.8333, 0.5132], ["N", 0.5, 0.0, 0.5132], ["N", 0.6667, 0.3333, 0.5132], ["N", 0.8333, 0.6667, 0.5132], ["N", 0.8333, 0.1667, 0.5132], ["Ga", 0.0, 0.5, 0.4728], ["Ga", 0.1667, 0.8333, 0.4728], ["Ga", 0.0, 0.0, 0.4728], ["Ga", 0.1667, 0.3333, 0.4728], ["Ga", 0.3333, 0.6667, 0.4728], ["Ga", 0.3333, 0.1667, 0.4728], ["Ga", 0.5, 0.5, 0.4728], ["Ga", 0.6667, 0.8333, 0.4728], ["Ga", 0.5, 0.0, 0.4728], ["Ga", 0.6667, 0.3333, 0.4728], ["Ga", 0.8333, 0.6667, 0.4728], ["Ga", 0.8333, 0.1667, 0.4728], ["N", 0.1667, 0.6667, 0.4595], ["N", 0.3333, 1.0, 0.4595], ["N", 0.1667, 0.1667, 0.4595], ["N", 0.3333, 0.5, 0.4595], ["N", 0.5, 0.8333, 0.4595], ["N", 0.5, 0.3333, 0.4595], ["N", 0.6667, 0.6667, 0.4595], ["N", 0.8333, 1.0, 0.4595], ["N", 0.6667, 0.1667, 0.4595], ["N", 0.8333, 0.5, 0.4595], ["N", 0.0, 0.8333, 0.4595], ["N", 1.0, 0.3333, 0.4595], ["Ga", 0.1667, 0.6667, 0.4191], ["Ga", 0.3333, 1.0, 0.4191], ["Ga", 0.1667, 0.1667, 0.4191], ["Ga", 0.3333, 0.5, 0.4191], ["Ga", 0.5, 0.8333, 0.4191], ["Ga", 0.5, 0.3333, 0.4191], ["Ga", 0.6667, 0.6667, 0.4191], ["Ga", 0.8333, 1.0, 0.4191], ["Ga", 0.6667, 0.1667, 0.4191], ["Ga", 0.8333, 0.5, 0.4191], ["Ga", 0.0, 0.8333, 0.4191], ["Ga", 1.0, 0.3333, 0.4191], ["N", 0.0, 0.5, 0.4058], ["N", 0.1667, 0.8333, 0.4058], ["N", 0.0, 0.0, 0.4058], ["N", 0.1667, 0.3333, 0.4058], ["N", 0.3333, 0.6667, 0.4058], ["N", 0.3333, 0.1667, 0.4058], ["N", 0.5, 0.5, 0.4058], ["N", 0.6667, 0.8333, 0.4058], ["N", 0.5, 0.0, 0.4058], ["N", 0.6667, 0.3333, 0.4058], ["N", 0.8333, 0.6667, 0.4058], ["N", 0.8333, 0.1667, 0.4058], ["Ga", 0.0, 0.5, 0.3654], ["Ga", 0.1667, 0.8333, 0.3654], ["Ga", 0.0, 0.0, 0.3654], ["Ga", 0.1667, 0.3333, 0.3654], ["Ga", 0.3333, 0.6667, 0.3654], ["Ga", 0.3333, 0.1667, 0.3654], ["Ga", 0.5, 0.5, 0.3654], ["Ga", 0.6667, 0.8333, 0.3654], ["Ga", 0.5, 0.0, 0.3654], ["Ga", 0.6667, 0.3333, 0.3654], ["Ga", 0.8333, 0.6667, 0.3654], ["Ga", 0.8333, 0.1667, 0.3654], ["N", 0.1667, 0.6667, 0.3521], ["N", 0.3333, 1.0, 0.3521], ["N", 0.1667, 0.1667, 0.3521], ["N", 0.3333, 0.5, 0.3521], ["N", 0.5, 0.8333, 0.3521], ["N", 0.5, 0.3333, 0.3521], ["N", 0.6667, 0.6667, 0.3521], ["N", 0.8333, 1.0, 0.3521], ["N", 0.6667, 0.1667, 0.3521], ["N", 0.8333, 0.5, 0.3521], ["N", 0.0, 0.8333, 0.3521], ["N", 1.0, 0.3333, 0.3521], ["H", 0.3333, 1.0, 0.331], ["H", 0.1667, 0.1667, 0.331], ["H", 0.3333, 0.5, 0.331], ["H", 0.5, 0.8333, 0.331], ["H", 0.6667, 0.6667, 0.331], ["H", 0.6667, 0.1667, 0.331], ["H", 0.8333, 0.5, 0.331], ["H", 0.0, 0.8333, 0.331], ["H", 1.0, 0.3333, 0.331], ["Ga", 0.9995, 0.4947, 0.0001], ["Ga", 0.1685, 0.8331, 0.9986], ["Ga", 0.0007, 0.0043, 0.9999], ["Ga", 0.1665, 0.3291, 0.9997], ["Ga", 0.3342, 0.6657, 0.0009], ["Ga", 0.3351, 0.1636, 0.999], ["Ga", 0.5041, 0.4967, 0.0007], ["Ga", 0.668, 0.8338, 0.9998], ["Ga", 0.5002, 0.9987, 0.0], ["Ga", 0.6694, 0.3311, 0.9957], ["Ga", 0.8377, 0.6669, 0.0066], ["Ga", 0.833, 0.1691, 0.9983], ["N", 0.1655, 0.6642, 0.0126], ["N", 0.3326, 0.9959, 0.0137], ["N", 0.1699, 0.1658, 0.0136], ["N", 0.338, 0.4991, 0.0135], ["N", 0.5008, 0.8312, 0.0136], ["N", 0.505, 0.3322, 0.012], ["N", 0.6685, 0.6656, 0.0129], ["N", 0.8329, 0.001, 0.0131], ["N", 0.6665, 0.1676, 0.013], ["N", 0.8333, 0.4975, 0.013], ["N", 0.0023, 0.8363, 0.0132], ["N", 0.0028, 0.3327, 0.0138], ["Ga", 0.1664, 0.6666, 0.0533], ["Ga", 0.3336, 0.9996, 0.0534], ["Ga", 0.1677, 0.1671, 0.0535], ["Ga", 0.3332, 0.4994, 0.0537], ["Ga", 0.5, 0.8338, 0.0537], ["Ga", 0.501, 0.3322, 0.0528], ["Ga", 0.6653, 0.6668, 0.0543], ["Ga", 0.8335, 0.0012, 0.0532], ["Ga", 0.6668, 0.1669, 0.0529], ["Ga", 0.8326, 0.4969, 0.054], ["Ga", 0.0026, 0.8361, 0.0541], ["Ga", 0.0003, 0.3326, 0.0536], ["N", 0.0, 0.5, 0.0669], ["N", 0.1667, 0.8333, 0.0669], ["N", 0.0, 0.0, 0.0669], ["N", 0.1667, 0.3333, 0.0669], ["N", 0.3333, 0.6667, 0.0669], ["N", 0.3333, 0.1667, 0.0669], ["N", 0.5, 0.5, 0.0669], ["N", 0.6667, 0.8333, 0.0669], ["N", 0.5, 0.0, 0.0669], ["N", 0.6667, 0.3333, 0.0669], ["N", 0.8333, 0.6667, 0.0669], ["N", 0.8333, 0.1667, 0.0669], ["Ga", 0.0, 0.5, 0.1074], ["Ga", 0.1667, 0.8333, 0.1074], ["Ga", 0.0, 0.0, 0.1074], ["Ga", 0.1667, 0.3333, 0.1074], ["Ga", 0.3333, 0.6667, 0.1074], ["Ga", 0.3333, 0.1667, 0.1074], ["Ga", 0.5, 0.5, 0.1074], ["Ga", 0.6667, 0.8333, 0.1074], ["Ga", 0.5, 0.0, 0.1074], ["Ga", 0.6667, 0.3333, 0.1074], ["Ga", 0.8333, 0.6667, 0.1074], ["Ga", 0.8333, 0.1667, 0.1074], ["N", 0.1667, 0.6667, 0.1206], ["N", 0.3333, 1.0, 0.1206], ["N", 0.1667, 0.1667, 0.1206], ["N", 0.3333, 0.5, 0.1206], ["N", 0.5, 0.8333, 0.1206], ["N", 0.5, 0.3333, 0.1206], ["N", 0.6667, 0.6667, 0.1206], ["N", 0.8333, 1.0, 0.1206], ["N", 0.6667, 0.1667, 0.1206], ["N", 0.8333, 0.5, 0.1206], ["N", 0.0, 0.8333, 0.1206], ["N", 1.0, 0.3333, 0.1206], ["Ga", 0.1667, 0.6667, 0.1611], ["Ga", 0.3333, 1.0, 0.1611], ["Ga", 0.1667, 0.1667, 0.1611], ["Ga", 0.3333, 0.5, 0.1611], ["Ga", 0.5, 0.8333, 0.1611], ["Ga", 0.5, 0.3333, 0.1611], ["Ga", 0.6667, 0.6667, 0.1611], ["Ga", 0.8333, 1.0, 0.1611], ["Ga", 0.6667, 0.1667, 0.1611], ["Ga", 0.8333, 0.5, 0.1611], ["Ga", 0.0, 0.8333, 0.1611], ["Ga", 1.0, 0.3333, 0.1611], ["N", 0.0, 0.5, 0.1743], ["N", 0.1667, 0.8333, 0.1743], ["N", 0.0, 0.0, 0.1743], ["N", 0.1667, 0.3333, 0.1743], ["N", 0.3333, 0.6667, 0.1743], ["N", 0.3333, 0.1667, 0.1743], ["N", 0.5, 0.5, 0.1743], ["N", 0.6667, 0.8333, 0.1743], ["N", 0.5, 0.0, 0.1743], ["N", 0.6667, 0.3333, 0.1743], ["N", 0.8333, 0.6667, 0.1743], ["N", 0.8333, 0.1667, 0.1743], ["Ga", 0.0, 0.5, 0.2148], ["Ga", 0.1667, 0.8333, 0.2148], ["Ga", 0.0, 0.0, 0.2148], ["Ga", 0.1667, 0.3333, 0.2148], ["Ga", 0.3333, 0.6667, 0.2148], ["Ga", 0.3333, 0.1667, 0.2148], ["Ga", 0.5, 0.5, 0.2148], ["Ga", 0.6667, 0.8333, 0.2148], ["Ga", 0.5, 0.0, 0.2148], ["Ga", 0.6667, 0.3333, 0.2148], ["Ga", 0.8333, 0.6667, 0.2148], ["Ga", 0.8333, 0.1667, 0.2148], ["N", 0.1667, 0.6667, 0.2281], ["N", 0.3333, 1.0, 0.2281], ["N", 0.1667, 0.1667, 0.2281], ["N", 0.3333, 0.5, 0.2281], ["N", 0.5, 0.8333, 0.2281], ["N", 0.5, 0.3333, 0.2281], ["N", 0.6667, 0.6667, 0.2281], ["N", 0.8333, 1.0, 0.2281], ["N", 0.6667, 0.1667, 0.2281], ["N", 0.8333, 0.5, 0.2281], ["N", 0.0, 0.8333, 0.2281], ["N", 1.0, 0.3333, 0.2281], ["H", 0.3333, 1.0, 0.2491], ["H", 0.1667, 0.1667, 0.2491], ["H", 0.3333, 0.5, 0.2491], ["H", 0.5, 0.8333, 0.2491], ["H", 0.6667, 0.6667, 0.2491], ["H", 0.6667, 0.1667, 0.2491], ["H", 0.8333, 0.5, 0.2491], ["H", 0.0, 0.8333, 0.2491], ["H", 1.0, 0.3333, 0.2491], ["O", 0.4848, 0.2013, 0.7277], ["O", 0.3334, 0.3808, 0.7155], ["O", 0.6926, 0.7222, 0.7046], ["O", 0.1448, 0.8176, 0.9611], ["Si", 0.6825, 0.0793, 0.7061], ["O", 0.788, 0.4519, 0.8716], ["O", 0.3359, 0.1529, 0.6149], ["N", 0.6874, 0.3329, 0.9559], ["N", 0.9801, 0.195, 0.8599], ["O", 0.1027, 0.2123, 0.6847], ["O", 0.044, 0.7415, 0.6651], ["Mg", 0.184, 0.1602, 0.6401], ["Mg", 0.1664, 0.8338, 0.7411], ["O", 0.5218, 0.7433, 0.7669], ["Si", 0.701, 0.8351, 0.6825], ["Mg", 0.3321, 0.6668, 0.6912], ["O", 0.7683, 0.7895, 0.7831], ["Mg", 0.9977, 0.5088, 0.7222], ["O", 0.0803, 0.7154, 0.8693], ["Si", 0.2633, 0.3438, 0.6839], ["N", 0.8509, 0.1907, 0.96], ["O", 0.5376, 0.5467, 0.8018], ["O", 0.1851, 0.0796, 0.9097], ["Mg", 0.6904, 0.2822, 0.7444], ["Si", 0.2063, 0.0564, 0.8383], ["Mg", 0.8484, 0.4222, 0.8351], ["Si", 0.337, 0.4978, 0.958], ["Mg", 0.6245, 0.4156, 0.8074], ["Mg", 0.9737, 0.8315, 0.64], ["Si", 0.6947, 0.5318, 0.8702], ["O", 0.5453, 0.7846, 0.6712], ["N", 0.556, 0.2312, 0.7799], ["Mg", 0.0324, 0.2088, 0.9421], ["Mg", 0.0405, 0.0862, 0.886], ["O", 0.4975, 0.9829, 0.9623], ["O", 0.1855, 0.8539, 0.6145], ["Si", 0.6149, 0.1464, 0.8013], ["Si", 0.1998, 0.8593, 0.6763], ["N", 0.34, 0.1385, 0.8615], ["O", 0.5542, 0.9519, 0.7219], ["Mg", 0.9959, 0.3418, 0.6387], ["Mg", 0.4782, 0.8281, 0.6371], ["O", 0.3206, 0.6423, 0.6198], ["O", 0.5054, 0.9809, 0.8107], ["O", 0.7731, 0.0019, 0.6933], ["O", 0.6701, 0.2523, 0.8277], ["O", 0.4738, 0.2031, 0.9089], ["Si", 0.7425, 0.3552, 0.6853], ["O", 0.0385, 0.3012, 0.8067], ["Si", 0.9303, 0.8901, 0.7724], ["O", 0.2449, 0.4365, 0.8429], ["Mg", 0.6955, 0.7084, 0.8217], ["O", 0.8261, 0.6644, 0.6193], ["Mg", 0.5085, 0.3555, 0.6404], ["Mg", 0.6626, 0.6849, 0.6319], ["Si", 0.3239, 0.0039, 0.627], ["N", 0.479, 0.5089, 0.6224], ["O", 0.9796, 0.4847, 0.9614], ["Mg", 0.903, 0.029, 0.8331], ["O", 0.3064, 0.2194, 0.7604], ["O", 0.2901, 0.7817, 0.6667], ["Mg", 0.5047, 0.1406, 0.9454], ["O", 0.0038, 0.5137, 0.6189], ["Mg", 0.9844, 0.5143, 0.8876], ["Mg", 0.2244, 0.6115, 0.8357], ["Mg", 0.553, 0.9297, 0.8513], ["O", 0.0304, 0.4603, 0.8481], ["O", 0.7785, 0.4346, 0.7164], ["Si", 0.8445, 0.334, 0.9473], ["Mg", 0.8322, 0.9973, 0.6312], ["Mg", 0.9907, 0.7842, 0.8462], ["N", 0.2649, 0.0109, 0.6584], ["Si", 0.2328, 0.7738, 0.8839], ["O", 0.3441, 0.776, 0.8606], ["O", 0.664, 0.8305, 0.9619], ["O", 0.8053, 0.8416, 0.6579], ["Mg", 0.5775, 0.4106, 0.9313], ["Mg", 0.3006, 0.8814, 0.8011], ["Mg", 0.1784, 0.5388, 0.766], ["Mg", 0.985, 0.6179, 0.7851], ["O", 0.6337, 0.5315, 0.9002], ["O", 0.6391, 0.087, 0.876], ["Mg", 0.9265, 0.2633, 0.7704], ["Si", 0.2589, 0.3279, 0.7454], ["O", 0.5675, 0.428, 0.8484], ["Mg", 0.1538, 0.6547, 0.9465], ["Mg", 0.6565, 0.1631, 0.637], ["Si", 0.3223, 0.0891, 0.8947], ["Mg", 0.4987, 0.8245, 0.9495], ["N", 0.8304, 0.1709, 0.6227], ["O", 0.1827, 0.6496, 0.9071], ["O", 0.7366, 0.1249, 0.786], ["N", 0.2908, 0.4938, 0.6683], ["Mg", 0.4105, 0.819, 0.7442], ["Si", 0.3194, 0.4921, 0.6332], ["Mg", 0.1312, 0.1999, 0.7899], ["Mg", 0.831, 0.171, 0.8896], ["O", 0.3323, 0.9794, 0.7632], ["Mg", 0.5809, 0.2258, 0.8676], ["O", 0.0033, 0.0191, 0.962], ["Si", 0.0712, 0.3352, 0.8403], ["O", 0.9868, 0.0093, 0.7961], ["O", 0.8922, 0.4135, 0.6694], ["Mg", 0.8199, 0.9865, 0.9466], ["N", 0.2161, 0.6652, 0.7301], ["O", 0.7855, 0.6855, 0.855], ["N", 0.1972, 0.3474, 0.9609], ["O", 0.1806, 0.9137, 0.8235], ["O", 0.1968, 0.672, 0.7974], ["N", 0.3329, 0.6463, 0.9605], ["O", 0.8308, 0.5473, 0.8099], ["O", 0.4858, 0.4988, 0.96], ["N", 0.6426, 0.1753, 0.6827], ["Mg", 0.9697, 0.1222, 0.7186], ["Mg", 0.6401, 0.5209, 0.71], ["Mg", 0.706, 0.7755, 0.7427], ["O", 0.223, 0.9257, 0.707], ["O", 0.6926, 0.8859, 0.8307], ["O", 0.8881, 0.3496, 0.9143], ["Si", 0.5007, 0.5805, 0.7714], ["N", 0.1767, 0.3414, 0.6214], ["O", 0.6609, 0.3372, 0.6203], ["O", 0.0115, 0.7995, 0.7673], ["O", 0.0101, 0.0034, 0.6197], ["O", 0.7991, 0.191, 0.7282], ["Mg", 0.8352, 0.5031, 0.6372], ["O", 0.0451, 0.9834, 0.853], ["Mg", 0.161, 0.9969, 0.9471], ["O", 0.9095, 0.0774, 0.9129], ["O", 0.3316, 0.4742, 0.7656], ["Mg", 0.3893, 0.1274, 0.6918], ["O", 0.6612, 0.4357, 0.6719], ["O", 0.2443, 0.1917, 0.8189], ["Mg", 0.6525, 0.9147, 0.7929], ["O", 0.6491, 0.8413, 0.6164], ["O", 0.3429, 0.1416, 0.9622], ["O", 0.3005, 0.9282, 0.8989], ["Si", 0.414, 0.1528, 0.7582], ["Mg", 0.3631, 0.346, 0.8446], ["O", 0.9634, 0.4569, 0.7618], ["N", 0.0898, 0.261, 0.7499], ["O", 0.5917, 0.5604, 0.7476], ["N", 0.4722, 0.998, 0.6205], ["O", 0.9023, 0.9424, 0.7424], ["Mg", 0.1594, 0.6787, 0.6354], ["O", 0.3556, 0.2815, 0.6688]]}, "definitions": "The barrier for holes is the channel's valence edge less the insulator's, and that for electrons is the insulator's conduction edge less the channel's. By our own rule, the glass's valence edge passes over one filled level for every 20 anions, which in oxides usually puts it 0.2 to 0.7 eV under the highest, and with nitrogen can put it further. Its conduction edge passes over up to as many empty levels that are spread over fewer than ten atoms.", "run_times": ["r²SCAN and HSE06 on the channel's crystal (4 atoms): 11 s on 16 vCPUs (Intel Xeon).", "melt, quench and vibrations of the glass with PET-MAD, 6 runs (131 atoms): 1,173 to 3,138 s each on 4 vCPUs (AMD EPYC, Intel Xeon).", "r²SCAN relaxation of the glass in the DFT code, 6 runs (131 atoms): 105 to 505 s each on 16 vCPUs (AMD EPYC, Intel Xeon).", "levels of the glass in the DFT code, once with HSE06 and twice with dielectric-dependent PBE0, 6 runs (131 atoms): 278 to 562 s each on 16 vCPUs (AMD EPYC, Intel Xeon).", "melt and quench of the insulator on the channel with PET-MAD, 10 runs (314 atoms): 866 to 1,285 s each on 16 vCPUs (AMD EPYC, Intel Xeon).", "r²SCAN relaxation of the stack in the DFT code, 10 runs (404 atoms): 358 to 999 s each on 16 vCPUs (AMD EPYC, Intel Xeon)."]}